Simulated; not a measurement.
{"formula": "Ba3Bi2RuO9", "space_group": "P-1", "property": "Bader charges", "method": {"name": "r²SCAN, with Bader's analysis of the density", "program": "our DFT code", "known_error": "In our tests on over 100 crystals, our DFT code's and VASP's mean charges of an element differed by 0.01 e in the median, and by about 0.3 e at most, in perchlorates, where our DFT code's match a calculation with all the electrons."}, "notes": ["Sites are numbered by element in the order of the structure's list, and are given only where an element's atoms differ by 0.05 e or more.", "A Bader charge is not an oxidation state: in a salt it's usually smaller, and in an alloy it also counts how the atoms share the space.", "Our own script averages the atoms' charges, and gives any maximum of the density on a bond between two like atoms of a non-metal or metalloid to those atoms.", "The values leave out spin–orbit coupling.", "The remaining notes are on the crystal's structure and ground state.", "With spin–orbit coupling a gap in r²SCAN is usually too narrow, so it needn't be nearer the real one than the gap without.", "The magnetic orders were compared without spin–orbit coupling, which is strong on Ru, and can change which is lowest.", "r²SCAN can choose the wrong magnetic order, or give one to a crystal that really has none."], "caution": "The crystal's structure or ground state is in some doubt; see the notes after the results.", "structure": {"cell": {"a": 6.026, "b": 8.602, "c": 10.51, "alpha": 65.68, "beta": 72.88, "gamma": 89.48}, "sites": [["Ba", "2i", 0.1787, 0.4173, 0.6565], ["Ba", "2i", 0.1741, 0.9297, 0.6578], ["Ba", "2i", 0.5003, 0.7616, 0.0049], ["Bi", "1a", 0, 0, 0], ["Bi", "1c", 0, 0.5, 0], ["Bi", "2i", 0.3282, 0.3303, 0.33], ["Ru", "2i", 0.3315, 0.8344, 0.3331], ["O", "2i", 0.0079, 0.7533, 0.4647], ["O", "2i", -0.0298, 0.7296, 0.0241], ["O", "2i", 0.088, 0.3913, 0.1974], ["O", "2i", 0.212, 0.9284, 0.1623], ["O", "2i", 0.3534, 0.6139, 0.3196], ["O", "2i", 0.3469, 0.0761, 0.8065], ["O", "2i", 0.3076, 0.0579, 0.3511], ["O", "2i", 0.3571, 0.5844, 0.8732], ["O", "2i", 0.4543, 0.7465, 0.4989]], "relaxed_in": "r²SCAN", "starting_structure": "a calculated one from the Materials Project"}, "values": {"mean_charges_e": {"Ba": 1.6, "Bi": 2.13, "Ru": 2.09, "O": -1.24}, "charges_of_unlike_sites_e": {"Bi1": 2.01, "Bi2": 2.52, "Bi3": 1.98, "O1": -1.2, "O2": -1.28, "O3": -1.29, "O4": -1.23, "O5": -1.2, "O6": -1.22, "O7": -1.23, "O8": -1.28, "O9": -1.2}, "mean_basin_volumes_Å3": {"Ba": 23.3, "Bi": 15.2, "Ru": 9.9, "O": 13.9}}, "ground_state": {"method": "r²SCAN", "program": "our DFT code", "energy_above_hull_meV_per_atom": 2, "magnetic_order": "antiferromagnetic"}, "notes_on_the_results": {"notes": ["The remaining notes are on the crystal's structure and ground state.", "Without a U, the gap in r²SCAN of a compound with moments on an open d shell can be several times too narrow."]}, "run_times": {"this_property": ["Our DFT code, r²SCAN single point with Bader charges (30 atoms, 96 k-points, spin-polarised): 1.9 min on 16 vCPUs (AMD EPYC)."]}}